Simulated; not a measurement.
{"property": "how strain changes a hop's barrier", "host": "4H-SiC", "formula": "SiC", "defect": "an interstitial Ru", "symbol": "Ru_i", "method": "Plane-wave PAW DFT, in a supercell of 160 sites with one k-point away from Γ, Gaussian smearing of 0.01 eV and no symmetry, at 0 K and without vibrations, dispersion or spin–orbit coupling. The starts are the lowest form and the highest saddle of the lowest path for long-range travel that a search with elastic bands had found in r²SCAN, without strain and with an older build. r²SCAN relaxed the atoms to 0.005 eV/Å without strain, and to 0.01 at each strain of the series. The saddle, to twice those forces, came from a minimum-mode search that tested its curvature and order once but not its ends, and was mostly followed by relaxations across that mode and our own Newton steps along it. HSE06 and PBEsol each moved the atoms again, without strain. Each method has its own lattice and elastic constants, and its cutoff's middle is 450 eV in r²SCAN, 390 eV in HSE06 and 390 eV in PBEsol. Each relaxed cell was searched for lower electronic states. A strained one starts from the unstrained structure and magnetic order, so another form may come lower under strain. Dipoles come from the stress less the perfect supercell's, averaged over the defect's own symmetry. Charged formation energies have Kumagai and Oba's correction, with r²SCAN's static permittivity and its slope in the strain. Their dipoles take the band edge's own slope, in place of the program's estimated offset. A barrier is a plain difference of energies.", "known_error": "This kind missed its check against measurements. The main methods missed five measured migration volumes, all small, by 93% of their mean size on average. Only one was in a host with a gap, germanium, where r²SCAN has the right sign but over twice the size. No saddle's anisotropy was checked. A migration volume can depend on the supercell's size, mostly in oxides and Ge. In r²SCAN a larger supercell changed 13 of 77 migration volumes by over 10% and 0.5 Å³, with a median of 19% among those. Ten of them were among the 32 in oxides, and two among the five in Ge.", "definitions": "Strain and stress are positive in tension. The conventional cell's a lies along x and its b in the plane of x and y, and tensors are listed as xx, yy, zz, yz, xz and xy. The elastic dipole is minus the formation energy's slope in the strain, with the atoms' chemical potentials fixed. The relaxation volume is that energy's slope in the pressure, where 1 Å³ is 6.24 meV/GPa. It's the crystal's change of volume at a fixed number of sites. An atom's listed neighbours are only its nearest, and may leave out bonds that are over about a tenth longer. A charged defect's values depend on where its electrons go, and have the Fermi level tied to the valence band's top unless they name the conduction band. Where a strain splits either edge, dipoles and slopes take its mean. The barrier is the saddle's energy over the lowest form's, which needn't lie beside it, and leaves out the defect's formation. The migration dipole is the saddle's less the mean over the lowest form's orientations, and a positive migration volume means that pressure raises the barrier. Under biaxial strain the crystal is a film on the named plane with a free face, and under uniaxial stress a bar along the named direction with free sides, both by linear elasticity. Slopes are for the printed orientation under each equivalent plane or direction. The series takes at each sign the one that lowers the energy most, as if the defect could turn, and does so for the form and the saddle separately, so it gives the easiest copy of this hop, which needn't be enough for long-range travel. The barrier's slopes hold only while a strain splits the lowest form's orientations by less than kT.", "notes": ["Another form lay within 0.15 eV of the lowest, and could fall below it under strain.", "This charge needn't be the stable one at a given Fermi level.", "Without strain, one such path runs only within one plane, or any equivalent one, and the search found none as low that spreads further."], "host_crystal": {"space_group": "P6_3mc", "a_b_c_Å": {"r²SCAN": [3.078, 3.078, 10.077], "HSE06": [3.073, 3.073, 10.056], "PBEsol": [3.078, 3.078, 10.075]}, "volume_per_atom_Å3": {"r²SCAN": 10.33, "HSE06": 10.28, "PBEsol": 10.33}, "bulk_modulus_GPa": {"r²SCAN": 227, "HSE06": 233, "PBEsol": 222}, "elastic_constants_in_r²SCAN_GPa": {"C11": 524, "C12": 108, "C13": 51, "C33": 573, "C44": 172, "C66": 208}, "band_gap_eV": {"r²SCAN": 2.61, "HSE06": 3.15, "PBEsol": 2.12}, "gap_under_pressure_meV_per_GPa": {"r²SCAN": 2.2, "HSE06": 2.4, "PBEsol": 1.1}}, "lowest_form": {"charge": 2, "net_spin_μB": 0, "structure_in_r²SCAN": {"point_group_within_0.1_Å": "3m", "in_words": "One Ru lies between the sites, with 3 Si at 2.16 Å, 6 C at 2.19 to 2.22 Å and 3 Si at 2.64 to 2.65 Å.", "nearest_atoms_Å": ["Ru 0.00 0.00 0.00", "Si 1.75 1.01 -0.76", "Si -0.01 -2.02 -0.76", "Si -1.75 1.01 -0.76", "C 1.56 0.90 1.24", "C -0.01 -1.80 1.24", "C -1.56 0.90 1.24", "C 1.55 -0.90 -1.31", "C 0.00 1.79 -1.31", "C -1.55 -0.90 -1.31", "Si 1.59 -0.92 1.90", "Si 0.00 1.84 1.90", "Si -1.60 -0.92 1.90"]}, "Bader_charges_and_volumes_in_r²SCAN": "Ru -0.02 e and 11.9 Å³; the perfect host's C -2.89 e and 16.4 Å³; the perfect host's Si +2.89 e and 4.2 Å³", "elastic_dipole_eV": {"r²SCAN": [22.0, 22.0, 6.7, 0.0, 0.0, 0.0], "HSE06": [21.0, 21.0, 5.7, 0.0, 0.0, 0.0], "PBEsol": [21.1, 21.1, 4.8, 0.0, 0.0, 0.0]}, "relaxation_volume_Å3": {"r²SCAN": 11.9, "HSE06": 10.9, "PBEsol": 11.2}, "relaxation_volume_with_the_Fermi_level_at_the_conduction_band_Å3": {"r²SCAN": 12.6, "HSE06": 11.7, "PBEsol": 11.6}}, "saddle": {"charge": 2, "net_spin_μB": 0, "structure_in_r²SCAN": {"point_group_within_0.1_Å": "1", "in_words": "One Ru lies between the sites, with 1 C at 1.84 Å, 1 C at 2.08 Å, 2 Si at 2.13 to 2.25 Å, 2 C at 2.35 to 2.42 Å and 1 Si at 2.45 Å. One Si lies between the sites, with 4 C at 1.79 to 2.05 Å, 1 Ru at 2.13 Å and 1 Si at 2.43 Å. A site of Si, which in the perfect crystal has 4 neighbours at a mean 1.89 Å, is empty, with 1 C at 1.88 Å and 3 C at 2.10 to 2.22 Å from its middle. The host's other largest moves are C by 0.39 Å and Si by 0.31 Å.", "nearest_atoms_Å": ["Si -0.12 -0.41 -0.95", "Ru 0.23 0.64 0.87", "C -0.11 -2.19 -0.71", "C -0.19 -0.44 2.29", "C -1.66 0.65 -0.53", "C -0.12 -0.27 -2.96", "C 1.57 0.72 -0.71", "Si -0.22 1.80 2.75", "C 1.43 2.44 1.95", "Si -0.11 -2.22 -2.57", "Si 1.50 2.55 -0.01"]}, "Bader_charges_and_volumes_in_r²SCAN": "Ru -0.15 e and 14.5 Å³; Si +2.84 e and 4.0 Å³", "elastic_dipole_eV": {"r²SCAN": [23.7, 31.2, 20.0, 3.0, -7.2, -0.6], "HSE06": [23.1, 30.0, 19.9, 3.0, -7.3, -0.6], "PBEsol": [22.8, 29.6, 18.4, 2.3, -7.2, -1.2]}, "relaxation_volume_Å3": {"r²SCAN": 17.6, "HSE06": 16.8, "PBEsol": 17.0}, "relaxation_volume_with_the_Fermi_level_at_the_conduction_band_Å3": {"r²SCAN": 18.3, "HSE06": 17.5, "PBEsol": 17.4}}, "hop": {"largest_moves_between_its_ends": "Ru by (1.1, -1.2, 0.8) Å", "barrier_eV": {"r²SCAN": 3.31, "HSE06": 3.55, "PBEsol": 3.23}, "migration_dipole_eV": {"r²SCAN": [1.8, 9.3, 13.3, 3.0, -7.2, -0.6], "HSE06": [2.1, 9.0, 14.2, 3.0, -7.3, -0.6], "PBEsol": [1.8, 8.5, 13.7, 2.3, -7.2, -1.2]}, "migration_volume_Å3": {"r²SCAN": 5.8, "HSE06": 5.8, "PBEsol": 5.8}, "slopes_of_the_barrier": {"meV_per_%_of_biaxial_strain": {"(0 0 1)": {"r²SCAN": -87, "HSE06": -83, "PBEsol": -74}}, "meV_per_%_of_strain_under_uniaxial_stress": {"[1 0 0]": {"r²SCAN": 10, "HSE06": 9, "PBEsol": 12}, "[1 1 0]": {"r²SCAN": -51, "HSE06": -48, "PBEsol": -37}, "[0 1 0]": {"r²SCAN": -64, "HSE06": -60, "PBEsol": -62}}}, "classical_rates_with_an_assumed_prefactor_of_1e13_per_s": {"at_400_°C": {"log10_of_hops_per_s": {"r²SCAN": -11.8, "HSE06": -13.6, "PBEsol": -11.2}, "factor_at_1_GPa_of_pressure": {"r²SCAN": 0.54, "HSE06": 0.53, "PBEsol": 0.54}, "range_of_the_methods_in_decades": 2.4}, "at_1000_°C": {"log10_of_hops_per_s": {"r²SCAN": -0.1, "HSE06": -1.1, "PBEsol": 0.2}, "factor_at_1_GPa_of_pressure": {"r²SCAN": 0.72, "HSE06": 0.72, "PBEsol": 0.72}, "range_of_the_methods_in_decades": 1.3}}}, "agreement_of_the_methods": "Each of the defect's volumes and slopes has 3 methods. Of the 9 that aren't close to zero, they agree on every sign, and their range is a median 8% of the largest size.", "series_in_r²SCAN": {"hydrostatic_pressure": {"volume_change_%": [-1.5, 0.0, 1.5], "pressure_GPa": [3.51, 0.0, -3.3], "lowest_form": {"mean_distance_from_Ru_to_its_3_nearest_Si_Å": [2.154, 2.16, 2.166]}, "saddle": {"mean_distance_from_Ru_to_its_1_nearest_C_Å": [1.832, 1.837, 1.841]}, "barrier_eV": [3.434, 3.311, 3.19]}, "biaxial_strain_on_(0 0 1)": {"strain_%": [-2.0, -1.0, 0.0, 1.0, 2.0], "stress_GPa": [-13.58, -6.51, 0.0, 5.98, 11.45], "volume_change_per_unit_strain": 1.82, "lowest_form": {"mean_distance_from_Ru_to_its_3_nearest_Si_Å": [2.134, 2.146, 2.16, 2.173, 2.188]}, "saddle": {"mean_distance_from_Ru_to_its_1_nearest_C_Å": [1.837, 1.836, 1.837, 1.838, 1.841]}, "barrier_eV": [3.421, 3.383, 3.311, 3.209, 3.073]}, "uniaxial_stress_along_[1 0 0]_unless_another_is_named": {"strain_%": [-1.0, 0.0, 1.0], "stress_GPa": [-5.12, 0.0, 4.86], "volume_change_per_unit_strain": 0.73, "lowest_form": {"mean_distance_from_Ru_to_its_3_nearest_Si_Å": [2.154, 2.16, 2.165]}, "saddle": {"direction": ["[1 0 0]", null, "[0 1 0]"], "mean_distance_from_Ru_to_its_1_nearest_C_Å": [1.84, 1.837, 1.84]}, "barrier_eV": [3.298, 3.311, 3.241]}}, "run_times": ["r²SCAN relaxation and search for lower states of the perfect supercell, in the DFT code (160 atoms): 68 s on 8 vCPUs (AMD EPYC).", "r²SCAN relaxation and search for lower states, in the DFT code (161 atoms): 86 s on 8 vCPUs (AMD EPYC).", "r²SCAN relaxations and searches for lower states under strain of the perfect supercell, in the DFT code, 4 runs (160 atoms): 83 to 167 s each on 8 vCPUs (AMD EPYC).", "r²SCAN relaxations and searches for lower states under strain, in the DFT code (161 atoms): 667 s on 8 vCPUs (Intel Xeon).", "r²SCAN saddle search and search for lower states, in the DFT code (161 atoms): 577 s on 8 vCPUs (AMD EPYC).", "r²SCAN saddle searches and searches for lower states under strain, in the DFT code (161 atoms): 1,578 s on 8 vCPUs (AMD EPYC).", "HSE06 relaxation and search for lower states of the perfect supercell, in the DFT code (160 atoms): 23 s on one H100.", "HSE06 relaxation and search for lower states, in the DFT code (161 atoms): 22 s on one H200.", "HSE06 saddle search and search for lower states, in the DFT code (161 atoms): 38 s on one H200.", "PBEsol relaxation and search for lower states of the perfect supercell, in the DFT code (160 atoms): 33 s on 8 vCPUs (AMD EPYC).", "PBEsol relaxation and search for lower states, in the DFT code (161 atoms): 44 s on 8 vCPUs (AMD EPYC).", "PBEsol saddle search and search for lower states, in the DFT code (161 atoms): 73 s on 8 vCPUs (AMD EPYC)."]}